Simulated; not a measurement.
{"formula": "Cs4AgI3", "space_group": "Cmmm", "property": "effective masses", "method": {"name": "r²SCAN+rVV10 without spin–orbit coupling or phonons, as the bare bands' conductivity masses, averaged over each edge's carriers at 300 K", "program": "The DFT code and BoltzTraP2 26.3.1", "known_error": "We have no test on bands as narrow as its holes', whose masses depend strongly on the functional, and whose real carriers often hop as small polarons, while in our tests the electrons' masses of 12 semiconductors were 8% off HSE06's."}, "notes": ["A carrier's mass is the harmonic mean over directions.", "The distance to the next band is the least at one k-point, among the states within 0.1 eV of the edge.", "Values are capped at 50 mₑ. A heavier mass is only rough, and the interpolation's noise can make it far too light.", "Coordinates of k are in the reciprocal axes of the conventional cell.", "The remaining notes are on the crystal's structure and ground state.", "r²SCAN+rVV10 puts Cu's and Ag's filled d levels too high, so such a compound's gap is typically 1 to 2 eV too narrow, and can close."], "caution": "Some of these results are doubtful; see the notes after them.", "values": {"electron_mass_mₑ": 0.97, "electron_masses_by_direction_mₑ": {"along c": 0.54, "along a": 1.2, "along b": 2.4}, "electron_density_of_states_mass_mₑ": 2.4, "effective_density_of_conduction_states_at_300_K_per_cm3": 9.2e+19, "conduction_bottom_at": "zone-boundary point k = (0, 0, 0.5)", "distance_to_the_next_conduction_band_eV": 0.3, "hole_mass_mₑ": 4.1, "hole_masses_by_direction_mₑ": {"along c": 1.5, "along b": 18, "along a": "over 50"}, "hole_density_of_states_mass_mₑ": 6.6, "effective_density_of_valence_states_at_300_K_per_cm3": 4.3e+20, "valence_top_at": "zone-boundary point k = (0.5, 0.5, 0.5)", "distance_to_the_next_valence_band_eV": 1.86}, "structure": {"cell": {"a": 10.826, "b": 15.268, "c": 5.387}, "sites": [["Cs", "4g", 0.2535, 0, 0], ["Cs", "4j", 0, 0.2522, 0.5], ["Ag", "2c", 0.5, 0, 0.5], ["I", "2d", 0, 0, 0.5], ["I", "4e", 0.25, 0.25, 0]], "relaxed_in": "r²SCAN+rVV10", "starting_structure": "a calculated one from the Alexandria database"}, "ground_state": {"method": "r²SCAN+rVV10", "program": "dft", "energy_above_hull_meV_per_atom": 94, "magnetic_order": "none"}, "notes_on_the_results": {"notes": ["Holes, whose edge lies at the zone-boundary point k = (0.5, 0.5, 0.5): 1.48 mₑ along c, 17.8 along b and 120 along a, with a harmonic mean of 4.05. Their density-of-states mass, with all bands and valleys, is 6.61 mₑ. At the edge's own wavevector, the next band lies 2.04 eV lower. Among the states within 0.1 eV of the edge, that vertical distance falls to about 1.86 eV.", "HSE06 puts the conduction bottom at zone-boundary point k = (0.5, 0.5, 0), so the electrons' masses may differ from these."]}, "run_times": {"this_property": ["r²SCAN+rVV10 single point with band energies (8 atoms, 24 k-points, bands at 27 k-points): 19 s on 4 vCPUs (Intel Xeon).", "r²SCAN+rVV10 single point with band energies, 5 runs (8 atoms, 24 k-points): from 14 s (bands at 131 k-points) to 54 s (bands at 320 k-points) on 16 vCPUs, summing to 2.2 min.", "BoltzTraP2, band interpolation and Boltzmann transport (8 atoms, 3 bands, 550 irreducible k-points): 12 s on 4 vCPUs (AMD EPYC).", "Together these used 38 vCPU-minutes."]}}